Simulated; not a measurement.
{"series": "on α-cristobalite SiO₂(101) with 4.9 single silanols per nm²: first GeL₄ binds at O–H and loses L as HL; and in this step NH₃ replaces the grafted group's L with NH₂, releasing HL", "what_changes": "the ligand L", "about": "These values are gathered from the members' own records, and the series may have further members that aren't given here. A pair of members is compared in the methods that have both. The methods disagree on it if two put it in opposite orders, each by more than any stated margin, and it's otherwise too close to tell if one is within that margin. Signs are counted likewise. A percentage is null where the mean size is within the margin. Agreement between methods doesn't show that they're right.", "quantities": [{"quantity": "the barrier from the lowest earlier minimum on the surface to the saddle, in eV", "methods_and_checks": ["Plane-wave PAW DFT on slabs in VASP 6.6.1, with no zero-point terms. A learned potential proposed the structures, r²SCAN+rVV10 converged them, and any other method is a single point on those. This sort of step missed our check against measurements. Against 4 measured apparent activation energies, of silanes with silica's OH and of water with Al–CH₃, with zero-point terms added, r²SCAN+rVV10 was off by 0.27 eV on average (31% of their mean size), and too low in 2. On the same structures the error was 0.26 eV (30%) in HSE06-D3(BJ), 0.28 eV (33%) in rev-vdW-DF2, 0.48 eV (56%) in RPBE. Of 5 differences over 0.3 eV between those cases, r²SCAN+rVV10 had the right sign in 3, and was off by 0.45 eV (55%) on average. One reference was measured in supercritical CO₂, and one is our slope through two measured rates. No barrier of a metal precursor, or on a nitride, was checked. As a rough test of energies, one molecule's ligand exchanges in r²SCAN+rVV10 released this share of a whole cycle's measured heat, which includes the film's condensation: 72% for Al₂O₃. These checks, and any counts of repeated searches, are from calculations in our DFT code, another code. On our DFT code's structures for 81 cases, VASP's barriers and energies differed from that code's by a mean 0.016 eV in r²SCAN+rVV10 (1.4% of their mean size), by 0.009 eV or less in HSE06-D3(BJ) and RPBE (under 1%), and by 0.031 eV in rev-vdW-DF2 (3%). In the 38 quickest of 64 cases that were repeated whole, r²SCAN+rVV10's values differed by a median 0.013 eV (1%). But three of those searches ended with another path or site, and had values up to fourfold, or 1.5 eV, apart. RPBE has no dispersion term, so can put a state that dispersion binds, as it does a large adsorbed molecule, far too high. The methods' agreement is therefore also counted without it. A value “on a cluster” is a hybrid's on the slab, corrected to the named method on a cluster that is cut from it, and so isn't independent of that hybrid's."], "members": [{"member": "Br", "r²SCAN+rVV10": 0.81, "CCSD(T) on a cluster": 0.86, "HSE06-D3(BJ)": 0.78, "rev-vdW-DF2": 0.83, "RPBE": 0.79, "ωB97M-V on a cluster": 0.9}, {"member": "Cl", "r²SCAN+rVV10": 0.76, "CCSD(T) on a cluster": 0.86, "HSE06-D3(BJ)": 0.75, "rev-vdW-DF2": 0.72, "RPBE": 0.72, "ωB97M-V on a cluster": 0.92}, {"member": "I", "r²SCAN+rVV10": 0.74, "CCSD(T) on a cluster": 0.78, "HSE06-D3(BJ)": 0.77, "rev-vdW-DF2": 0.79, "RPBE": 0.9, "ωB97M-V on a cluster": 0.81}, {"member": "Me", "r²SCAN+rVV10": 2.29, "CCSD(T) on a cluster": 2.69, "HSE06-D3(BJ)": 2.52, "rev-vdW-DF2": 2.29, "RPBE": 2.66, "ωB97M-V on a cluster": 2.54}, {"member": "OEt", "note": "Its own record lists a doubt.", "r²SCAN+rVV10": 0.72, "CCSD(T) on a cluster": 1.05, "HSE06-D3(BJ)": 0.88, "rev-vdW-DF2": 0.75, "RPBE": 1.02, "ωB97M-V on a cluster": 0.94}, {"member": "OMe", "note": "Its own record lists a doubt.", "r²SCAN+rVV10": 0.64, "CCSD(T) on a cluster": 0.99, "HSE06-D3(BJ)": 0.8, "rev-vdW-DF2": 0.68, "RPBE": 1.01, "ωB97M-V on a cluster": 0.88}], "agreement": {"margin": 0.03, "all methods but CCSD(T) on a cluster and RPBE and ωB97M-V on a cluster": {"on_each_member's_sign": {"agree": 6, "disagree": 0}, "on_each_pair's_order": {"agree": 6, "disagree": 4, "too_close_to_tell": 5}}, "all methods": {"on_each_member's_sign": {"agree": 6, "disagree": 0}, "on_each_pair's_order": {"agree": 5, "disagree": 8, "too_close_to_tell": 2}}, "HSE06-D3(BJ) against r²SCAN+rVV10": {"on_each_member's_sign": {"agree": 6, "disagree": 0}, "on_each_pair's_order": {"agree": 6, "disagree": 3, "too_close_to_tell": 6}, "mean_difference": 0.09, "mean_absolute_difference_as_percent_of_the_mean_size": 10.4, "mean_absolute_difference_in_changes_between_members_as_percent_of_their_mean_size": 22.7}, "rev-vdW-DF2 against r²SCAN+rVV10": {"on_each_member's_sign": {"agree": 6, "disagree": 0}, "on_each_pair's_order": {"agree": 12, "disagree": 0, "too_close_to_tell": 3}, "mean_difference": 0.0167, "mean_absolute_difference_as_percent_of_the_mean_size": 3.0, "mean_absolute_difference_in_changes_between_members_as_percent_of_their_mean_size": 6.8}, "CCSD(T) on a cluster against r²SCAN+rVV10": {"on_each_member's_sign": {"agree": 6, "disagree": 0}, "on_each_pair's_order": {"agree": 7, "disagree": 5, "too_close_to_tell": 3}, "mean_difference": 0.212, "mean_absolute_difference_as_percent_of_the_mean_size": 21.3, "mean_absolute_difference_in_changes_between_members_as_percent_of_their_mean_size": 34.3}, "RPBE against r²SCAN+rVV10": {"on_each_member's_sign": {"agree": 6, "disagree": 0}, "on_each_pair's_order": {"agree": 6, "disagree": 6, "too_close_to_tell": 3}, "mean_difference": 0.19, "mean_absolute_difference_as_percent_of_the_mean_size": 21.1, "mean_absolute_difference_in_changes_between_members_as_percent_of_their_mean_size": 39.3}, "ωB97M-V on a cluster against r²SCAN+rVV10": {"on_each_member's_sign": {"agree": 6, "disagree": 0}, "on_each_pair's_order": {"agree": 8, "disagree": 2, "too_close_to_tell": 5}, "mean_difference": 0.172, "mean_absolute_difference_as_percent_of_the_mean_size": 17.3, "mean_absolute_difference_in_changes_between_members_as_percent_of_their_mean_size": 16.5}}}, {"quantity": "the largest rise on the whole way from the reactants to the products, any desorption included, in eV", "methods_and_checks": ["Plane-wave PAW DFT on slabs in VASP 6.6.1, with no zero-point terms. A learned potential proposed the structures, r²SCAN+rVV10 converged them, and any other method is a single point on those. This sort of step missed our check against measurements. Against 4 measured apparent activation energies, of silanes with silica's OH and of water with Al–CH₃, with zero-point terms added, r²SCAN+rVV10 was off by 0.27 eV on average (31% of their mean size), and too low in 2. On the same structures the error was 0.26 eV (30%) in HSE06-D3(BJ), 0.28 eV (33%) in rev-vdW-DF2, 0.48 eV (56%) in RPBE. Of 5 differences over 0.3 eV between those cases, r²SCAN+rVV10 had the right sign in 3, and was off by 0.45 eV (55%) on average. One reference was measured in supercritical CO₂, and one is our slope through two measured rates. No barrier of a metal precursor, or on a nitride, was checked. As a rough test of energies, one molecule's ligand exchanges in r²SCAN+rVV10 released this share of a whole cycle's measured heat, which includes the film's condensation: 72% for Al₂O₃. These checks, and any counts of repeated searches, are from calculations in our DFT code, another code. On our DFT code's structures for 81 cases, VASP's barriers and energies differed from that code's by a mean 0.016 eV in r²SCAN+rVV10 (1.4% of their mean size), by 0.009 eV or less in HSE06-D3(BJ) and RPBE (under 1%), and by 0.031 eV in rev-vdW-DF2 (3%). In the 38 quickest of 64 cases that were repeated whole, r²SCAN+rVV10's values differed by a median 0.013 eV (1%). But three of those searches ended with another path or site, and had values up to fourfold, or 1.5 eV, apart. RPBE has no dispersion term, so can put a state that dispersion binds, as it does a large adsorbed molecule, far too high. The methods' agreement is therefore also counted without it. A value “on a cluster” is a hybrid's on the slab, corrected to the named method on a cluster that is cut from it, and so isn't independent of that hybrid's."], "members": [{"member": "Br", "r²SCAN+rVV10": 1.26, "CCSD(T) on a cluster": 1.05, "HSE06-D3(BJ)": 1.21, "rev-vdW-DF2": 1.23, "RPBE": 0.79, "ωB97M-V on a cluster": 1.15}, {"member": "Cl", "r²SCAN+rVV10": 1.09, "CCSD(T) on a cluster": 0.88, "HSE06-D3(BJ)": 1.02, "rev-vdW-DF2": 1.01, "RPBE": 0.72, "ωB97M-V on a cluster": 1.01}, {"member": "I", "r²SCAN+rVV10": 1.15, "CCSD(T) on a cluster": 1.08, "HSE06-D3(BJ)": 1.26, "rev-vdW-DF2": 1.17, "RPBE": 0.9, "ωB97M-V on a cluster": 1.14}, {"member": "Me", "r²SCAN+rVV10": 2.29, "CCSD(T) on a cluster": 2.69, "HSE06-D3(BJ)": 2.52, "rev-vdW-DF2": 2.29, "RPBE": 2.66, "ωB97M-V on a cluster": 2.54}, {"member": "OEt", "note": "Its own record lists a doubt.", "r²SCAN+rVV10": 1.27, "CCSD(T) on a cluster": 1.28, "HSE06-D3(BJ)": 1.18, "rev-vdW-DF2": 1.22, "RPBE": 1.02, "ωB97M-V on a cluster": 1.24}, {"member": "OMe", "note": "Its own record lists a doubt.", "r²SCAN+rVV10": 1.13, "CCSD(T) on a cluster": 1.15, "HSE06-D3(BJ)": 1.05, "rev-vdW-DF2": 1.09, "RPBE": 1.01, "ωB97M-V on a cluster": 1.11}], "agreement": {"margin": 0.03, "all methods but CCSD(T) on a cluster and RPBE and ωB97M-V on a cluster": {"on_each_member's_sign": {"agree": 6, "disagree": 0}, "on_each_pair's_order": {"agree": 10, "disagree": 2, "too_close_to_tell": 3}}, "all methods": {"on_each_member's_sign": {"agree": 6, "disagree": 0}, "on_each_pair's_order": {"agree": 8, "disagree": 4, "too_close_to_tell": 3}}, "HSE06-D3(BJ) against r²SCAN+rVV10": {"on_each_member's_sign": {"agree": 6, "disagree": 0}, "on_each_pair's_order": {"agree": 10, "disagree": 2, "too_close_to_tell": 3}, "mean_difference": 0.00833, "mean_absolute_difference_as_percent_of_the_mean_size": 7.7, "mean_absolute_difference_in_changes_between_members_as_percent_of_their_mean_size": 33.5}, "rev-vdW-DF2 against r²SCAN+rVV10": {"on_each_member's_sign": {"agree": 6, "disagree": 0}, "on_each_pair's_order": {"agree": 13, "disagree": 0, "too_close_to_tell": 2}, "mean_difference": -0.03, "mean_absolute_difference_as_percent_of_the_mean_size": 2.7, "mean_absolute_difference_in_changes_between_members_as_percent_of_their_mean_size": 10.1}, "CCSD(T) on a cluster against r²SCAN+rVV10": {"on_each_member's_sign": {"agree": 6, "disagree": 0}, "on_each_pair's_order": {"agree": 11, "disagree": 1, "too_close_to_tell": 3}, "mean_difference": -0.01, "mean_absolute_difference_as_percent_of_the_mean_size": 11.2, "mean_absolute_difference_in_changes_between_members_as_percent_of_their_mean_size": 58.5}, "RPBE against r²SCAN+rVV10": {"on_each_member's_sign": {"agree": 6, "disagree": 0}, "on_each_pair's_order": {"agree": 10, "disagree": 2, "too_close_to_tell": 3}, "mean_difference": -0.182, "mean_absolute_difference_as_percent_of_the_mean_size": 22.3, "mean_absolute_difference_in_changes_between_members_as_percent_of_their_mean_size": 75.8}, "ωB97M-V on a cluster against r²SCAN+rVV10": {"on_each_member's_sign": {"agree": 6, "disagree": 0}, "on_each_pair's_order": {"agree": 12, "disagree": 0, "too_close_to_tell": 3}, "mean_difference": 0.0, "mean_absolute_difference_as_percent_of_the_mean_size": 6.1, "mean_absolute_difference_in_changes_between_members_as_percent_of_their_mean_size": 30.9}}}, {"quantity": "the saddle's energy from the gas, in eV", "methods_and_checks": ["Plane-wave PAW DFT on slabs in VASP 6.6.1, with no zero-point terms. A learned potential proposed the structures, r²SCAN+rVV10 converged them, and any other method is a single point on those. This sort of step missed our check against measurements. Against 4 measured apparent activation energies, of silanes with silica's OH and of water with Al–CH₃, with zero-point terms added, r²SCAN+rVV10 was off by 0.27 eV on average (31% of their mean size), and too low in 2. On the same structures the error was 0.26 eV (30%) in HSE06-D3(BJ), 0.28 eV (33%) in rev-vdW-DF2, 0.48 eV (56%) in RPBE. Of 5 differences over 0.3 eV between those cases, r²SCAN+rVV10 had the right sign in 3, and was off by 0.45 eV (55%) on average. One reference was measured in supercritical CO₂, and one is our slope through two measured rates. No barrier of a metal precursor, or on a nitride, was checked. As a rough test of energies, one molecule's ligand exchanges in r²SCAN+rVV10 released this share of a whole cycle's measured heat, which includes the film's condensation: 72% for Al₂O₃. These checks, and any counts of repeated searches, are from calculations in our DFT code, another code. On our DFT code's structures for 81 cases, VASP's barriers and energies differed from that code's by a mean 0.016 eV in r²SCAN+rVV10 (1.4% of their mean size), by 0.009 eV or less in HSE06-D3(BJ) and RPBE (under 1%), and by 0.031 eV in rev-vdW-DF2 (3%). In the 38 quickest of 64 cases that were repeated whole, r²SCAN+rVV10's values differed by a median 0.013 eV (1%). But three of those searches ended with another path or site, and had values up to fourfold, or 1.5 eV, apart. RPBE has no dispersion term, so can put a state that dispersion binds, as it does a large adsorbed molecule, far too high. The methods' agreement is therefore also counted without it. A value “on a cluster” is a hybrid's on the slab, corrected to the named method on a cluster that is cut from it, and so isn't independent of that hybrid's."], "members": [{"member": "Br", "r²SCAN+rVV10": -0.02, "CCSD(T) on a cluster": 0.2, "HSE06-D3(BJ)": 0.0, "rev-vdW-DF2": 0.07, "RPBE": 0.54, "ωB97M-V on a cluster": 0.16}, {"member": "Cl", "r²SCAN+rVV10": -0.13, "CCSD(T) on a cluster": 0.14, "HSE06-D3(BJ)": -0.08, "rev-vdW-DF2": -0.1, "RPBE": 0.43, "ωB97M-V on a cluster": 0.11}, {"member": "I", "r²SCAN+rVV10": 0.01, "CCSD(T) on a cluster": 0.14, "HSE06-D3(BJ)": 0.06, "rev-vdW-DF2": 0.08, "RPBE": 0.55, "ωB97M-V on a cluster": 0.15}, {"member": "Me", "r²SCAN+rVV10": 1.59, "CCSD(T) on a cluster": 2.07, "HSE06-D3(BJ)": 1.84, "rev-vdW-DF2": 1.62, "RPBE": 2.33, "ωB97M-V on a cluster": 1.92}, {"member": "OEt", "note": "Its own record lists a doubt.", "r²SCAN+rVV10": -0.02, "CCSD(T) on a cluster": 0.31, "HSE06-D3(BJ)": 0.13, "rev-vdW-DF2": 0.04, "RPBE": 0.61, "ωB97M-V on a cluster": 0.21}, {"member": "OMe", "note": "Its own record lists a doubt.", "r²SCAN+rVV10": -0.1, "CCSD(T) on a cluster": 0.25, "HSE06-D3(BJ)": 0.06, "rev-vdW-DF2": -0.04, "RPBE": 0.61, "ωB97M-V on a cluster": 0.14}], "agreement": {"margin": 0.03, "all methods but CCSD(T) on a cluster and RPBE and ωB97M-V on a cluster": {"on_each_member's_sign": {"agree": 2, "disagree": 1, "too_close_to_tell": 3}, "on_each_pair's_order": {"agree": 9, "disagree": 2, "too_close_to_tell": 4}}, "all methods": {"on_each_member's_sign": {"agree": 1, "disagree": 2, "too_close_to_tell": 3}, "on_each_pair's_order": {"agree": 7, "disagree": 4, "too_close_to_tell": 4}}, "HSE06-D3(BJ) against r²SCAN+rVV10": {"on_each_member's_sign": {"agree": 2, "disagree": 1, "too_close_to_tell": 3}, "on_each_pair's_order": {"agree": 9, "disagree": 1, "too_close_to_tell": 5}, "mean_difference": 0.113, "mean_absolute_difference_as_percent_of_the_mean_size": 36.4, "mean_absolute_difference_in_changes_between_members_as_percent_of_their_mean_size": 17.7}, "rev-vdW-DF2 against r²SCAN+rVV10": {"on_each_member's_sign": {"agree": 3, "disagree": 0, "too_close_to_tell": 3}, "on_each_pair's_order": {"agree": 11, "disagree": 0, "too_close_to_tell": 4}, "mean_difference": 0.0567, "mean_absolute_difference_as_percent_of_the_mean_size": 18.2, "mean_absolute_difference_in_changes_between_members_as_percent_of_their_mean_size": 4.7}, "CCSD(T) on a cluster against r²SCAN+rVV10": {"on_each_member's_sign": {"agree": 1, "disagree": 2, "too_close_to_tell": 3}, "on_each_pair's_order": {"agree": 8, "disagree": 2, "too_close_to_tell": 5}, "mean_difference": 0.297, "mean_absolute_difference_as_percent_of_the_mean_size": 95.2, "mean_absolute_difference_in_changes_between_members_as_percent_of_their_mean_size": 24.6}, "RPBE against r²SCAN+rVV10": {"on_each_member's_sign": {"agree": 1, "disagree": 2, "too_close_to_tell": 3}, "on_each_pair's_order": {"agree": 8, "disagree": 2, "too_close_to_tell": 5}, "mean_difference": 0.623, "mean_absolute_difference_as_percent_of_the_mean_size": 200.0, "mean_absolute_difference_in_changes_between_members_as_percent_of_their_mean_size": 17.0}, "ωB97M-V on a cluster against r²SCAN+rVV10": {"on_each_member's_sign": {"agree": 1, "disagree": 2, "too_close_to_tell": 3}, "on_each_pair's_order": {"agree": 9, "disagree": 0, "too_close_to_tell": 6}, "mean_difference": 0.227, "mean_absolute_difference_as_percent_of_the_mean_size": 72.7, "mean_absolute_difference_in_changes_between_members_as_percent_of_their_mean_size": 12.8}}}, {"quantity": "the adsorption energy, in eV", "methods_and_checks": ["Plane-wave PAW DFT on slabs in VASP 6.6.1, with no zero-point terms. A learned potential proposed the structures, r²SCAN+rVV10 converged them, and any other method is a single point on those. This sort of step missed our check against measurements. Against 4 measured apparent activation energies, of silanes with silica's OH and of water with Al–CH₃, with zero-point terms added, r²SCAN+rVV10 was off by 0.27 eV on average (31% of their mean size), and too low in 2. On the same structures the error was 0.26 eV (30%) in HSE06-D3(BJ), 0.28 eV (33%) in rev-vdW-DF2, 0.48 eV (56%) in RPBE. Of 5 differences over 0.3 eV between those cases, r²SCAN+rVV10 had the right sign in 3, and was off by 0.45 eV (55%) on average. One reference was measured in supercritical CO₂, and one is our slope through two measured rates. No barrier of a metal precursor, or on a nitride, was checked. As a rough test of energies, one molecule's ligand exchanges in r²SCAN+rVV10 released this share of a whole cycle's measured heat, which includes the film's condensation: 72% for Al₂O₃. These checks, and any counts of repeated searches, are from calculations in our DFT code, another code. On our DFT code's structures for 81 cases, VASP's barriers and energies differed from that code's by a mean 0.016 eV in r²SCAN+rVV10 (1.4% of their mean size), by 0.009 eV or less in HSE06-D3(BJ) and RPBE (under 1%), and by 0.031 eV in rev-vdW-DF2 (3%). In the 38 quickest of 64 cases that were repeated whole, r²SCAN+rVV10's values differed by a median 0.013 eV (1%). But three of those searches ended with another path or site, and had values up to fourfold, or 1.5 eV, apart. RPBE has no dispersion term, so can put a state that dispersion binds, as it does a large adsorbed molecule, far too high. The methods' agreement is therefore also counted without it. A value “on a cluster” is a hybrid's on the slab, corrected to the named method on a cluster that is cut from it, and so isn't independent of that hybrid's."], "members": [{"member": "Br", "r²SCAN+rVV10": -0.83, "CCSD(T) on a cluster": -0.67, "HSE06-D3(BJ)": -0.77, "rev-vdW-DF2": -0.76, "RPBE": -0.25, "ωB97M-V on a cluster": -0.74}, {"member": "Cl", "r²SCAN+rVV10": -0.9, "CCSD(T) on a cluster": -0.72, "HSE06-D3(BJ)": -0.83, "rev-vdW-DF2": -0.82, "RPBE": -0.29, "ωB97M-V on a cluster": -0.81}, {"member": "I", "r²SCAN+rVV10": -0.73, "CCSD(T) on a cluster": -0.64, "HSE06-D3(BJ)": -0.7, "rev-vdW-DF2": -0.71, "RPBE": -0.36, "ωB97M-V on a cluster": -0.66}, {"member": "Me", "r²SCAN+rVV10": -0.7, "CCSD(T) on a cluster": -0.61, "HSE06-D3(BJ)": -0.68, "rev-vdW-DF2": -0.67, "RPBE": -0.33, "ωB97M-V on a cluster": -0.62}, {"member": "OEt", "note": "Its own record lists a doubt.", "r²SCAN+rVV10": -0.74, "CCSD(T) on a cluster": -0.73, "HSE06-D3(BJ)": -0.74, "rev-vdW-DF2": -0.71, "RPBE": -0.41, "ωB97M-V on a cluster": -0.73}, {"member": "OMe", "note": "Its own record lists a doubt.", "r²SCAN+rVV10": -0.74, "CCSD(T) on a cluster": -0.74, "HSE06-D3(BJ)": -0.75, "rev-vdW-DF2": -0.72, "RPBE": -0.4, "ωB97M-V on a cluster": -0.74}], "agreement": {"margin": 0.03, "all methods but CCSD(T) on a cluster and RPBE and ωB97M-V on a cluster": {"on_each_member's_sign": {"agree": 6, "disagree": 0}, "on_each_pair's_order": {"agree": 9, "disagree": 0, "too_close_to_tell": 6}}, "all methods": {"on_each_member's_sign": {"agree": 6, "disagree": 0}, "on_each_pair's_order": {"agree": 3, "disagree": 8, "too_close_to_tell": 4}}, "HSE06-D3(BJ) against r²SCAN+rVV10": {"on_each_member's_sign": {"agree": 6, "disagree": 0}, "on_each_pair's_order": {"agree": 9, "disagree": 0, "too_close_to_tell": 6}, "mean_difference": 0.0283, "mean_absolute_difference_as_percent_of_the_mean_size": 4.1, "mean_absolute_difference_in_changes_between_members_as_percent_of_their_mean_size": 45.4}, "rev-vdW-DF2 against r²SCAN+rVV10": {"on_each_member's_sign": {"agree": 6, "disagree": 0}, "on_each_pair's_order": {"agree": 11, "disagree": 0, "too_close_to_tell": 4}, "mean_difference": 0.0417, "mean_absolute_difference_as_percent_of_the_mean_size": 5.4, "mean_absolute_difference_in_changes_between_members_as_percent_of_their_mean_size": 34.6}, "CCSD(T) on a cluster against r²SCAN+rVV10": {"on_each_member's_sign": {"agree": 6, "disagree": 0}, "on_each_pair's_order": {"agree": 6, "disagree": 2, "too_close_to_tell": 7}, "mean_difference": 0.0883, "mean_absolute_difference_as_percent_of_the_mean_size": 11.4, "mean_absolute_difference_in_changes_between_members_as_percent_of_their_mean_size": 103.8}, "RPBE against r²SCAN+rVV10": {"on_each_member's_sign": {"agree": 6, "disagree": 0}, "on_each_pair's_order": {"agree": 3, "disagree": 8, "too_close_to_tell": 4}, "mean_difference": 0.433, "mean_absolute_difference_as_percent_of_the_mean_size": 56.0, "mean_absolute_difference_in_changes_between_members_as_percent_of_their_mean_size": 163.1}, "ωB97M-V on a cluster against r²SCAN+rVV10": {"on_each_member's_sign": {"agree": 6, "disagree": 0}, "on_each_pair's_order": {"agree": 9, "disagree": 0, "too_close_to_tell": 6}, "mean_difference": 0.0567, "mean_absolute_difference_as_percent_of_the_mean_size": 7.3, "mean_absolute_difference_in_changes_between_members_as_percent_of_their_mean_size": 53.8}}}, {"quantity": "the reaction energy, in eV", "methods_and_checks": ["Plane-wave PAW DFT on slabs in VASP 6.6.1, with no zero-point terms. A learned potential proposed the structures, r²SCAN+rVV10 converged them, and any other method is a single point on those. This sort of step missed our check against measurements. Against 4 measured apparent activation energies, of silanes with silica's OH and of water with Al–CH₃, with zero-point terms added, r²SCAN+rVV10 was off by 0.27 eV on average (31% of their mean size), and too low in 2. On the same structures the error was 0.26 eV (30%) in HSE06-D3(BJ), 0.28 eV (33%) in rev-vdW-DF2, 0.48 eV (56%) in RPBE. Of 5 differences over 0.3 eV between those cases, r²SCAN+rVV10 had the right sign in 3, and was off by 0.45 eV (55%) on average. One reference was measured in supercritical CO₂, and one is our slope through two measured rates. No barrier of a metal precursor, or on a nitride, was checked. As a rough test of energies, one molecule's ligand exchanges in r²SCAN+rVV10 released this share of a whole cycle's measured heat, which includes the film's condensation: 72% for Al₂O₃. These checks, and any counts of repeated searches, are from calculations in our DFT code, another code. On our DFT code's structures for 81 cases, VASP's barriers and energies differed from that code's by a mean 0.016 eV in r²SCAN+rVV10 (1.4% of their mean size), by 0.009 eV or less in HSE06-D3(BJ) and RPBE (under 1%), and by 0.031 eV in rev-vdW-DF2 (3%). In the 38 quickest of 64 cases that were repeated whole, r²SCAN+rVV10's values differed by a median 0.013 eV (1%). But three of those searches ended with another path or site, and had values up to fourfold, or 1.5 eV, apart. RPBE has no dispersion term, so can put a state that dispersion binds, as it does a large adsorbed molecule, far too high. The methods' agreement is therefore also counted without it. A value “on a cluster” is a hybrid's on the slab, corrected to the named method on a cluster that is cut from it, and so isn't independent of that hybrid's."], "members": [{"member": "Br", "r²SCAN+rVV10": 0.29, "HSE06-D3(BJ)": 0.34, "rev-vdW-DF2": 0.31, "RPBE": 0.34}, {"member": "Cl", "r²SCAN+rVV10": 0.2, "CCSD(T) on a cluster": 0.16, "HSE06-D3(BJ)": 0.19, "rev-vdW-DF2": 0.19, "RPBE": 0.25, "ωB97M-V on a cluster": 0.2}, {"member": "I", "r²SCAN+rVV10": 0.42, "CCSD(T) on a cluster": 0.44, "HSE06-D3(BJ)": 0.56, "rev-vdW-DF2": 0.46, "RPBE": 0.49, "ωB97M-V on a cluster": 0.48}, {"member": "Me", "r²SCAN+rVV10": -0.63, "CCSD(T) on a cluster": -0.58, "HSE06-D3(BJ)": -0.6, "rev-vdW-DF2": -0.61, "RPBE": -0.58, "ωB97M-V on a cluster": -0.58}, {"member": "OEt", "note": "Its own record lists a doubt.", "r²SCAN+rVV10": 0.27, "HSE06-D3(BJ)": 0.2, "rev-vdW-DF2": 0.23, "RPBE": -0.11}, {"member": "OMe", "note": "Its own record lists a doubt.", "r²SCAN+rVV10": 0.19, "HSE06-D3(BJ)": 0.13, "rev-vdW-DF2": 0.17, "RPBE": 0.02}], "agreement": {"margin": 0.03, "all methods but RPBE and CCSD(T) on a cluster and ωB97M-V on a cluster": {"on_each_member's_sign": {"agree": 6, "disagree": 0}, "on_each_pair's_order": {"agree": 12, "disagree": 0, "too_close_to_tell": 3}}, "all methods": {"on_each_member's_sign": {"agree": 4, "disagree": 1, "too_close_to_tell": 1}, "on_each_pair's_order": {"agree": 11, "disagree": 2, "too_close_to_tell": 2}}, "HSE06-D3(BJ) against r²SCAN+rVV10": {"on_each_member's_sign": {"agree": 6, "disagree": 0}, "on_each_pair's_order": {"agree": 12, "disagree": 0, "too_close_to_tell": 3}, "mean_difference": 0.0133, "mean_absolute_difference_as_percent_of_the_mean_size": 18.0, "mean_absolute_difference_in_changes_between_members_as_percent_of_their_mean_size": 25.3}, "rev-vdW-DF2 against r²SCAN+rVV10": {"on_each_member's_sign": {"agree": 6, "disagree": 0}, "on_each_pair's_order": {"agree": 13, "disagree": 0, "too_close_to_tell": 2}, "mean_difference": 0.00167, "mean_absolute_difference_as_percent_of_the_mean_size": 7.5, "mean_absolute_difference_in_changes_between_members_as_percent_of_their_mean_size": 9.8}, "RPBE against r²SCAN+rVV10": {"on_each_member's_sign": {"agree": 4, "disagree": 1, "too_close_to_tell": 1}, "on_each_pair's_order": {"agree": 11, "disagree": 2, "too_close_to_tell": 2}, "mean_difference": -0.055, "mean_absolute_difference_as_percent_of_the_mean_size": 38.5, "mean_absolute_difference_in_changes_between_members_as_percent_of_their_mean_size": 51.8}, "CCSD(T) on a cluster against r²SCAN+rVV10": {"on_each_member's_sign": {"agree": 3, "disagree": 0}, "on_each_pair's_order": {"agree": 3, "disagree": 0}, "mean_difference": 0.01, "mean_absolute_difference_as_percent_of_the_mean_size": 8.8, "mean_absolute_difference_in_changes_between_members_as_percent_of_their_mean_size": 8.6}, "ωB97M-V on a cluster against r²SCAN+rVV10": {"on_each_member's_sign": {"agree": 3, "disagree": 0}, "on_each_pair's_order": {"agree": 3, "disagree": 0}, "mean_difference": 0.0367, "mean_absolute_difference_as_percent_of_the_mean_size": 8.8, "mean_absolute_difference_in_changes_between_members_as_percent_of_their_mean_size": 5.7}}}]}